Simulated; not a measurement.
{"material": "amorphous SiO₂/largely crystalline HfO₂ with an oxide layer of 75% Ge and 25% Nb", "family": "dipole layers between amorphous silica and largely crystalline hafnia", "design": {"dopant": "Nb", "codopant": "Ge", "share": 75}, "added_cations_1e14_per_cm2": {"Ge": 5.44, "Nb": 1.81}, "method": "Learned potentials made this structure. NEP89 quenched the two films, and PET-MAD relaxed them, and then, with every mass set to 25 u, melted the middle of the stack at 5000 K, held it at 3200 K for 4.5 ps, cooled it to 1400 K in 9 ps and then to 100 K, and relaxed it. r²SCAN at 500 eV (PAW, Γ point, dipole correction) then relaxed it for up to 12 steps, towards 0.12 eV/Å. Atoms tagged 0 stayed where the potentials put them, and those tagged 2 moved as one body. The undoped stacks' and crystalline oxides' values were calculated beforehand in the DFT code, with the same PAW files. A threshold shift is the vacuum step of a blank, which is the same stack with a layer of HfO₂, less this stack's.", "check_against_measurements": "This method missed its check: for six elements, differences between mean shifts were 0.32 V off, where 0.25 was allowed and predicting no change gives 0.44. That supports a large change's direction, and not its size. The other quantities are unchecked. No measured shift was compared for Ge. No measured shift was compared for Nb.", "limits": "There is no silicon channel, gate metal or fixed charge, and the layer was put at the interface by hand. The potentials have no explicit long-range electrostatics. PET-MAD's energies favour large dipoles more than r²SCAN's do, so it probably exaggerates differences between layers. The slab's free faces can set its gap. The melt's height is fixed by an assumed volume for each oxide, which the added thickness mostly repeats.", "note": "This is one small glass. Its step scatters from glass to glass by 0.6 to 1.2 V, depending on the layer, so only the mean of many is a prediction. A state's shares are as the DFT code divides it among the atoms, and another division would give other shares.", "zero_of_the_shifts": "The blank only adds HfO₂ to HfO₂, which should shift nothing, yet its vacuum step lies 0.26 ± 0.05 V from that of the stack with no layer, for an unknown cause. So the zero of these shifts is unsure by about that much, and those from the blank were mostly more negative than the measured ones. This layer's mean shift is negative from the blank and positive from the stack with no layer, so the calculation doesn't show which way it moves a threshold.", "threshold_shift_of_all_cells_V": {"mean": -0.084, "standard_error": 0.078, "cells": 128, "mean_from_the_stack_with_no_layer": 0.18}, "r2SCAN": {"vacuum_step_hafnia_less_silica_eV": -1.624, "slab_gap_eV": 3.36, "highest_filled_state_shares": {"O": 0.95, "Si": 0.0, "Hf": 0.04, "Ge": 0.0, "Nb": 0.0}, "lowest_empty_state_shares": {"O": 0.37, "Si": 0.0, "Hf": 0.04, "Ge": 0.11, "Nb": 0.48}, "threshold_shift_V": -0.234, "largest_force_left_eV_per_angstrom": 0.118, "dopants": {"Ge": {"effective_coordination_number": 3.95, "oxygen_bond_angstrom": 1.766, "share_of_its_oxygens_on_Si": 0.12, "share_of_its_oxygens_on_Hf": 0.35}, "Nb": {"effective_coordination_number": 5.08, "oxygen_bond_angstrom": 1.96, "share_of_its_oxygens_on_Si": 0.0, "share_of_its_oxygens_on_Hf": 0.75}}, "Si_O_Si_bridges": 47, "oxygens_on_one_Si": 2, "O_O_bonds": 0}, "structure_from_the_learned_potentials": {"cell_angstrom": [10.5, 10.5, 30.0], "elements": "O O Si O Si O O O O O Si Si O O O O O O O Si O O Si O O O O O Si O O O O Si O Si O Si O O Si O O O Si O O O Si O Si Si Si Si Si O O O O O O O O O Si Si Si Si O Si O Si Hf O O O Hf Hf O O O O O O Hf Hf O O O O O O O O O O O O O O O Hf Hf O O Hf Hf O O Hf Hf O O O Hf O O Hf Hf Hf O Hf O O O O O Hf O O Hf Hf O Hf O O O O Hf Hf O O Hf Hf O Ge O Ge O O O O O Ge O Ge O O O Ge Ge Nb O O O O O O Nb", "tags": "0001001101111000001110110011010100000101011001001011111111001111100000001122122121212221211112212222221121111222212211221121211222112111121211121111111111111111111111111", "positions_angstrom": [[3.497, 2.172, 6.55], [4.709, 10.22, 8.878], [0.591, 2.062, 8.912], [7.596, 2.692, 9.818], [2.102, 1.363, 6.561], [1.678, 7.81, 5.453], [0.593, 2.246, 10.522], [3.136, 3.649, 12.136], [9.574, 1.588, 8.569], [8.598, 0.397, 10.726], [6.731, 4.056, 10.07], [0.154, 5.761, 12.134], [5.353, 3.607, 10.822], [1.025, 2.388, 5.895], [9.637, 4.157, 6.644], [4.038, 8.484, 6.105], [7.383, 0.137, 8.52], [5.687, 0.768, 6.71], [5.199, 7.404, 10.824], [4.245, 4.586, 11.498], [10.449, 5.99, 10.516], [10.448, 8.305, 9.186], [4.586, 1.02, 9.847], [0.106, 4.124, 12.382], [1.365, 6.654, 7.833], [8.922, 6.267, 8.264], [8.469, 7.733, 10.571], [2.412, 7.847, 10.096], [2.509, 8.99, 6.211], [8.894, 9.37, 12.734], [2.26, 10.498, 5.685], [3.228, 1.336, 10.674], [4.19, 7.248, 8.481], [8.236, 1.189, 9.388], [9.948, 6.637, 5.918], [6.011, 10.142, 7.852], [7.526, 5.428, 6.224], [3.835, 7.043, 10.011], [5.747, 3.474, 6.625], [5.34, 9.634, 13.122], [4.978, 2.168, 7.165], [9.465, 6.683, 12.803], [1.48, 6.443, 12.8], [4.911, 2.234, 8.808], [9.001, 5.64, 6.772], [7.019, 7.486, 12.644], [5.216, 6.1, 6.585], [1.629, 1.094, 8.109], [0.336, 2.517, 12.109], [0.963, 3.523, 8.272], [6.151, 6.451, 11.773], [9.536, 7.005, 9.589], [5.671, 0.614, 12.592], [3.09, 2.036, 12.15], [8.529, 7.869, 12.195], [3.526, 5.494, 10.372], [2.917, 2.686, 15.739], [4.35, 1.515, 13.033], [6.573, 4.87, 8.678], [2.074, 9.091, 7.763], [1.644, 1.812, 12.809], [5.707, 0.728, 10.975], [9.647, 1.609, 12.736], [5.699, 1.751, 15.093], [8.6, 0.443, 12.329], [6.244, 4.941, 7.071], [4.938, 7.596, 7.113], [1.471, 7.997, 8.759], [6.199, 8.6, 7.385], [1.042, 6.544, 6.234], [1.518, 5.007, 5.95], [0.704, 3.779, 6.67], [9.842, 8.793, 20.457], [10.024, 1.984, 18.847], [6.306, 6.377, 22.732], [9.806, 3.854, 22.542], [6.326, 3.557, 20.449], [8.055, 5.262, 23.024], [8.051, 9.141, 24.478], [9.59, 10.036, 18.958], [6.305, 3.853, 22.54], [6.196, 7.404, 18.982], [2.805, 6.376, 22.734], [1.029, 10.232, 20.669], [4.554, 5.263, 23.024], [1.054, 0.014, 23.01], [8.058, 6.702, 24.544], [6.361, 4.891, 18.944], [9.804, 1.134, 22.724], [4.744, 1.308, 17.247], [8.019, 10.192, 20.924], [6.467, 2.307, 18.698], [2.907, 9.982, 18.921], [4.552, 9.142, 24.482], [4.555, 6.701, 24.547], [8.188, 7.667, 20.472], [6.302, 9.105, 22.529], [4.553, 3.888, 24.493], [9.805, 6.379, 22.722], [4.553, 1.446, 24.539], [9.805, 9.108, 22.527], [6.306, 7.852, 24.115], [4.589, 6.159, 19.258], [4.551, 10.15, 20.91], [2.805, 9.103, 22.528], [7.96, 6.134, 19.213], [1.097, 6.057, 18.952], [1.16, 4.935, 20.753], [8.11, 2.422, 20.58], [1.054, 5.262, 23.023], [9.805, 7.85, 24.109], [1.056, 3.888, 24.495], [1.054, 1.446, 24.541], [2.489, 1.913, 18.827], [2.805, 7.851, 24.115], [2.804, 1.129, 22.723], [10.307, 7.586, 18.179], [4.42, 0.816, 19.204], [9.805, 2.595, 24.122], [6.304, 2.595, 24.12], [9.694, 5.044, 19.069], [8.095, 0.885, 19.212], [8.053, 3.888, 24.497], [3.039, 4.614, 18.81], [2.803, 3.852, 22.539], [6.674, 6.444, 14.929], [4.51, 7.633, 20.746], [4.553, 0.013, 23.008], [1.05, 6.701, 24.544], [6.304, 1.129, 22.726], [9.887, 3.506, 20.434], [2.716, 3.418, 20.444], [8.054, 1.446, 24.543], [2.789, 8.648, 20.403], [0.976, 7.631, 20.543], [4.54, 2.387, 20.489], [1.028, 2.408, 20.809], [1.053, 9.141, 24.481], [2.859, 4.481, 16.644], [8.054, 0.016, 23.009], [7.948, 4.955, 20.931], [4.748, 5.492, 16.986], [6.261, 8.826, 20.434], [2.804, 2.595, 24.118], [7.997, 1.023, 17.022], [6.384, 5.441, 16.365], [3.588, 7.818, 14.079], [0.034, 8.594, 16.731], [5.052, 5.525, 12.556], [2.852, 7.187, 18.855], [7.646, 6.527, 17.133], [0.816, 10.143, 17.221], [7.16, 5.335, 11.044], [7.411, 7.823, 15.835], [2.721, 5.47, 14.995], [4.644, 9.067, 14.611], [3.522, 10.276, 15.234], [1.003, 7.869, 15.43], [1.154, 5.188, 17.173], [4.028, 1.391, 15.602], [2.092, 6.944, 14.392], [0.98, 0.68, 18.902], [6.005, 8.909, 15.773], [6.275, 10.268, 19.018], [7.204, 0.947, 12.988], [7.113, 3.871, 16.283], [8.902, 8.717, 15.916], [4.604, 4.929, 20.893], [6.604, 2.102, 16.763]]}, "structure_after_r2SCAN": {"cell_angstrom": [10.5, 10.5, 30.0], "elements": "O O Si O Si O O O O O Si Si O O O O O O O Si O O Si O O O O O Si O O O O Si O Si O Si O O Si O O O Si O O O Si O Si Si Si Si Si O O O O O O O O O Si Si Si Si O Si O Si Hf O O O Hf Hf O O O O O O Hf Hf O O O O O O O O O O O O O O O Hf Hf O O Hf Hf O O Hf Hf O O O Hf O O Hf Hf Hf O Hf O O O O O Hf O O Hf Hf O Hf O O O O Hf Hf O O Hf Hf O Ge O Ge O O O O O Ge O Ge O O O Ge Ge Nb O O O O O O Nb", "tags": "0001001101111000001110110011010100000101011001001011111111001111100000001122122121212221211112212222221121111222212211221121211222112111121211121111111111111111111111111", "positions_angstrom": [[3.497, 2.172, 6.55], [4.709, 10.22, 8.878], [0.591, 2.062, 8.912], [7.597, 2.676, 9.815], [2.102, 1.363, 6.561], [1.678, 7.81, 5.453], [0.575, 2.192, 10.522], [3.161, 3.566, 12.157], [9.574, 1.588, 8.569], [8.555, 0.372, 10.726], [6.723, 4.029, 10.058], [0.119, 5.647, 12.099], [5.346, 3.566, 10.792], [1.025, 2.388, 5.895], [9.637, 4.157, 6.644], [4.038, 8.484, 6.105], [7.383, 0.137, 8.52], [5.687, 0.768, 6.71], [5.212, 7.336, 10.832], [4.226, 4.522, 11.477], [10.439, 5.95, 10.495], [10.448, 8.305, 9.186], [4.585, 1.011, 9.861], [-0.005, 4.022, 12.347], [1.365, 6.654, 7.833], [8.922, 6.267, 8.264], [8.456, 7.672, 10.596], [2.418, 7.822, 10.093], [2.509, 8.99, 6.211], [8.884, 9.291, 12.723], [2.26, 10.498, 5.685], [3.211, 1.324, 10.665], [4.19, 7.248, 8.481], [8.236, 1.189, 9.388], [9.948, 6.637, 5.918], [6.011, 10.142, 7.852], [7.526, 5.428, 6.224], [3.836, 7.004, 10.009], [5.747, 3.474, 6.625], [5.238, 9.418, 13.108], [4.978, 2.168, 7.165], [9.491, 6.612, 12.804], [1.496, 6.186, 12.772], [4.911, 2.234, 8.808], [9.001, 5.64, 6.772], [7.033, 7.344, 12.72], [5.216, 6.1, 6.585], [1.629, 1.094, 8.109], [0.28, 2.425, 12.106], [0.963, 3.523, 8.272], [6.153, 6.366, 11.781], [9.538, 6.995, 9.591], [5.587, 0.43, 12.645], [3.061, 1.956, 12.17], [8.525, 7.783, 12.222], [3.511, 5.45, 10.36], [2.793, 2.076, 15.74], [4.259, 1.33, 13.074], [6.573, 4.87, 8.678], [2.074, 9.091, 7.763], [1.599, 1.753, 12.804], [5.647, 0.642, 11.027], [9.591, 1.522, 12.743], [5.566, 1.018, 15.146], [8.545, 0.354, 12.33], [6.244, 4.941, 7.071], [4.938, 7.596, 7.113], [1.471, 7.997, 8.759], [6.199, 8.6, 7.385], [1.042, 6.544, 6.234], [1.518, 5.007, 5.95], [0.704, 3.779, 6.67], [9.639, 7.881, 20.482], [9.768, 1.154, 18.881], [6.087, 5.389, 22.768], [9.587, 2.866, 22.579], [6.124, 2.632, 20.487], [7.837, 4.274, 23.061], [7.832, 8.153, 24.514], [9.399, 9.187, 19.028], [6.087, 2.864, 22.577], [5.973, 6.521, 19.033], [2.586, 5.388, 22.77], [0.82, 9.319, 20.736], [4.336, 4.274, 23.06], [0.835, -0.974, 23.046], [7.84, 5.714, 24.581], [6.117, 4.01, 19.01], [9.586, 0.145, 22.76], [4.598, 0.666, 17.326], [7.783, 9.244, 20.948], [6.416, 1.501, 18.731], [2.68, 9.074, 18.96], [4.334, 8.154, 24.518], [4.336, 5.713, 24.584], [8.0, 6.74, 20.476], [6.084, 8.117, 22.565], [4.334, 2.9, 24.53], [9.586, 5.391, 22.759], [4.334, 0.458, 24.575], [9.587, 8.12, 22.563], [6.087, 6.863, 24.151], [4.375, 5.262, 19.317], [4.331, 9.216, 20.93], [2.586, 8.114, 22.564], [7.718, 5.227, 19.233], [0.874, 5.198, 18.961], [0.95, 3.99, 20.758], [7.911, 1.48, 20.689], [0.835, 4.274, 23.059], [9.587, 6.862, 24.146], [0.837, 2.9, 24.531], [0.836, 0.457, 24.577], [2.3, 1.033, 18.848], [2.586, 6.863, 24.152], [2.585, 0.141, 22.759], [10.23, 6.825, 18.192], [4.175, -0.115, 19.199], [9.586, 1.607, 24.159], [6.086, 1.606, 24.157], [9.48, 4.192, 19.079], [7.881, -0.001, 19.261], [7.835, 2.9, 24.533], [2.856, 3.744, 18.781], [2.584, 2.864, 22.576], [6.604, 5.714, 14.892], [4.296, 6.7, 20.805], [4.334, -0.975, 23.045], [0.831, 5.713, 24.581], [6.086, 0.141, 22.763], [9.664, 2.615, 20.449], [2.53, 2.529, 20.426], [7.836, 0.458, 24.579], [2.578, 7.728, 20.44], [0.763, 6.708, 20.599], [4.349, 1.452, 20.47], [0.821, 1.469, 20.773], [0.835, 8.152, 24.517], [2.712, 3.874, 16.586], [7.836, -0.972, 23.046], [7.752, 4.016, 20.95], [4.631, 4.753, 16.979], [6.046, 7.935, 20.461], [2.586, 1.607, 24.155], [7.826, 0.168, 17.036], [6.258, 4.715, 16.323], [3.633, 7.312, 14.044], [-0.056, 7.865, 16.767], [5.044, 5.441, 12.533], [2.651, 6.301, 18.897], [7.465, 5.812, 17.158], [0.61, 9.444, 17.306], [7.177, 5.272, 11.054], [7.319, 7.097, 15.806], [2.63, 4.959, 14.981], [4.645, 8.611, 14.541], [3.425, 9.664, 15.27], [1.05, 7.324, 15.507], [0.977, 4.468, 17.138], [3.886, 0.773, 15.676], [2.123, 6.487, 14.392], [0.753, -0.123, 19.025], [6.001, 8.276, 15.659], [6.049, 9.405, 19.038], [7.134, 0.765, 13.02], [6.988, 3.141, 16.349], [8.847, 7.918, 15.893], [4.352, 3.972, 20.929], [6.507, 1.337, 16.811]]}, "run_times": ["melt and quench of 2 cells with the learned potential PET-MAD, 64 runs (169 atoms): 3,325 to 6,371 s each on 4 vCPUs (AMD EPYC, Intel Xeon).", "r²SCAN relaxation, 128 runs (169 atoms): 109 to 1,990 s each on 16 vCPUs (AMD EPYC, Intel Xeon).", "HSE06 single point, 4 runs (169 atoms): 419 to 728 s each on 16 vCPUs (AMD EPYC, Intel Xeon)."]}